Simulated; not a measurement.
{"formula": "CaVP2O7", "space_group": "P-1", "property": "band gap and magnetic moments under pressure", "method": {"name": "r²SCAN+U (U = 1 eV on V), from cells of slightly less and more volume with the shape and atoms relaxed, at 0 K", "program": "dft", "known_error": "In our tests of r²SCAN on nine mostly stiff crystals without moments, the gap's dE/d ln V was on average 1.0 eV from the measured one and its dE/dP 7 meV per GPa, though a soft crystal's error per GPa can be many times that, and those tests say nothing of a magnet's slopes."}, "notes": ["The remaining notes are on the crystal's structure and ground state.", "In our tests on oxides, the gap in r²SCAN with a U missed measured ones by 0.5 eV on average, and was about as often too wide as too narrow.", "r²SCAN+U can choose the wrong magnetic order, or give one to a crystal that really has none."], "caution": "Some of these results are doubtful; see the notes after them.", "values": {"gap_slope_with_pressure_meV_per_GPa": null, "gap_slope_with_log_volume_eV": null, "least_direct_gap_slope_with_log_volume_eV": null, "log_moment_slope_with_log_volume": 0.05, "hydrostatic_bulk_modulus_GPa": 76.3}, "structure": {"cell": {"a": 6.606, "b": 6.59, "c": 6.493, "alpha": 82.97, "beta": 87.29, "gamma": 66.02}, "sites": [["Ca", "2i", 0.1896, 0.2636, 0.3715], ["V", "2i", 0.2224, 0.8988, 0.8509], ["P", "2i", 0.2585, 0.7646, 0.3572], ["P", "2i", 0.3215, 0.3631, 0.8725], ["O", "2i", 0.1388, 0.9457, 0.178], ["O", "2i", 0.1403, 0.6182, 0.4351], ["O", "2i", 0.1468, 0.6003, 0.8733], ["O", "2i", 0.2571, 0.2079, 0.7636], ["O", "2i", 0.3051, 0.8839, 0.5248], ["O", "2i", 0.4239, 0.2578, 0.086], ["O", "2i", 0.4844, 0.6002, 0.2684]], "relaxed_in": "r²SCAN+U (U = 1 eV on V)", "starting_structure": "a calculated one from the Materials Project"}, "ground_state": {"method": "r²SCAN+U", "program": "dft", "energy_above_hull_meV_per_atom": 0, "band_gap_eV": 3.31, "magnetic_order": "antiferromagnetic"}, "notes_on_the_results": {"notes": ["With 2% less and more volume (steps of 0.02 in ln V), and the shape and atoms relaxed, in the same magnetic order, the pressure changes by +1.61 and −1.45 GPa, which is a bulk modulus of 76.3 GPa. Each 1% of volume changes a by 0.60%, b by 0.22% and c by 0.23%, and the angles too.", "The r²SCAN+U gap changes by +11 meV when squeezed and by −20 meV when stretched. Those make no single slope. The squeezed side alone gives a dE/d ln V of −0.55 eV and the stretched side −1.02, and neither counts as a result.", "The least direct gap changes by +12 meV when squeezed and by −23 meV when stretched. Those make no single slope. The squeezed side alone gives a dE/d ln V of −0.62 eV and the stretched side −1.13, and neither counts as a result.", "The integral of the spin density's size, which is 0.28 μB per atom, changes by −0.10% when squeezed and by +0.09% when stretched, so d ln m/d ln V is 0.05.", "The remaining notes are on the crystal's structure and ground state.", "The crystal's relaxation moved far from the starting structure."]}, "run_times": {"this_property": ["r²SCAN+U relaxation in a fixed cell, 11 runs (44 atoms, 90 k-points, spin-polarised): from 93 s (3 steps) to 3.1 min (6 steps) on 16 vCPUs (AMD EPYC), summing to 24 min.", "r²SCAN+U single point with band energies, 3 runs (44 atoms, 90 k-points, bands at 61 k-points, spin-polarised): 74 to 88 s each on 16 vCPUs (AMD EPYC), summing to 4.2 min.", "Together these used 7.4 vCPU-hours."]}}